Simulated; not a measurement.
{"material": "P4₂/nmc HfO₂(001), distorted by relaxation, on Im-3m Ta(100)", "what": "A dielectric film's permittivity, and the inverse capacitance of its ideal interface, calculated in r²SCAN+rVV10", "check_against_measurements": "The interface capacitance from this method failed its check against measurements, so it is only an ideal, abrupt interface's and shouldn't be taken for a real device's. On six measured capacitors it did worse than guessing, being about 60 m²/F too low for two of amorphous Al₂O₃, for which sapphire stood in, and from 7 too low to 9 too high for the others. The permittivities were far better than guessing, but also missed the bars that were set beforehand: the static one through a few crystals with soft modes, and the electronic one narrowly.", "cell": {"method": "Both lattices are from r²SCAN+rVV10 in VASP, and the electrode is strained to fit the film. This is the pair's smallest fit, whose faces needn't be those that would grow. The learned potential PET-MAD, with D3's dispersion, relaxed 32 placings and chose the endings and how the two lie. r²SCAN+rVV10 in our DFT code then relaxed the stack to 0.01 eV/Å, within any symmetry that it nearly had, and with the electrode's last 3 Å held where that potential left it. The DFT runs have no spin. It wasn't searched for unstable modes, and nothing tests whether the two would react.", "film": {"bulk_lattice_lengths_A": [3.564, 3.564, 5.152], "atoms": 108, "thickness_between_outer_atoms_A": 23.3, "plane_at_the_interface_before_relaxing": "4 O"}, "electrode": {"bulk_lattice_lengths_A": [3.294, 3.294, 3.294], "atoms": 30, "thickness_between_outer_atoms_A": 8.5, "plane_at_the_interface_before_relaxing": "5 Ta", "strain_in_the_plane": "−3.2% and −3.2%"}, "shortest_distance_across": "2.00 Å, from the electrode's Ta to the film's O"}, "warnings": ["Some of these results are doubtful; see the notes after them."], "definitions": "The permittivity is along the film's normal. For a film of thickness t, 1/C per area is t/(ε ε₀) plus this one interface's inverse capacitance, and a capacitor's other interface adds its own. t counts from where the film would begin if all its atoms had the density of its middle, and each Å by which that plane is moved into the film adds 11.29/ε m²/F. A negative value only means that the film acts thinner than t. The added oxide thickness is the same quantity in Å of SiO₂. The electrode's imperfect screening is included. A small part of that, the Fermi level's rise within its bands, was worked out from its levels outside the program. Here t counts from 1.33 Å above the electrode's highest atom. Our DFT code's own output counts t from the input's dielectric_boundary, midway between the two sides, and lacks that small part, so it prints another value.", "with_relaxed_ions": {"method": "r²SCAN+rVV10, on 4×4 k-points with 0.15 eV of Gaussian smearing. A charged sheet over the film draws in 3×10¹² electrons per cm², and the values come from a straight line through the potential's change in the film. The ions relax in its field, at 0 K, with the film free along its normal and in shear but clamped in its plane. Constant forces cancel those that the first relaxation left.", "program": "Our DFT code (PAW, 500 eV)", "known_error": "The permittivity was a median of 4% from measurements at room temperature, on 39 crystals, but four of the five measured above 30 came out 18 to 110% too high. The inverse capacitance failed its check, and in trials on about 40 stacks a thicker film, a tighter relaxation or an electrode's finer k-mesh moved it by up to 0.8 m²/F, but for one that then fell into another structure.", "warnings": ["Some of these results are doubtful; see the notes after them."], "why_null": "The film is too thin or uneven for one permittivity, which varies by 5% in its middle.", "errors_from_the_lines_bend_and_any_leak_alone": {"permittivity": 0.9, "inverse_capacitance_m2_per_F": 0.4}, "static_permittivity": null, "inverse_interface_capacitance_m2_per_F": 0.0, "added_oxide_thickness_A": 0.0, "notes_on_the_results": {"warnings": ["The gate stack's results may be inaccurate because the permittivity varies by 5.3% near the middle of the film. Use a thicker film of one material."]}}, "with_frozen_ions": {"method": "r²SCAN+rVV10, on 4×4 k-points with 0.15 eV of Gaussian smearing. A charged sheet over the film draws in 3×10¹² electrons per cm², and the values come from a straight line through the potential's change in the film. The ions are frozen.", "program": "Our DFT code (PAW, 500 eV)", "known_error": "The permittivity was 5% too high on average, against 36 measured crystals. This inverse capacitance wasn't compared with measurements. A k-mesh twice as fine moved it by up to 0.3 m²/F on ten electrodes. VASP repeated it within 0.5 on five of the six stacks that had a value in both codes.", "errors_from_the_lines_bend_and_any_leak_alone": {"permittivity": 0.02, "inverse_capacitance_m2_per_F": 0.1}, "electronic_permittivity": 4.53, "inverse_interface_capacitance_m2_per_F": -1.6, "added_oxide_thickness_A": -0.6}, "bulk_crystal": {"method": "The dielectric response of the film's bulk crystal in r²SCAN+rVV10, along the film's normal, at 0 K and in a fixed cell", "program": "our DFT code", "known_error": "Against measurements, the electronic value was 5% too high on average (41 crystals). The static one was a median of 5% off (43), but up to 60% too high where a mode is soft, and over three times too high in rutile.", "warnings": ["Some of these results are doubtful; see the notes after them."], "pressure_at_this_lattice_GPa": 1.3, "static_permittivity": 16.9, "electronic_permittivity": 4.48, "notes_on_the_results": {"warnings": ["The static dielectric tensor may be off by 0.2% because a polar mode is soft. Rerun with .accuracy('high') and without any SCF tolerance, then compare the two tensors."]}}, "structure": {"about": "As relaxed above. The first 108 atoms are the film's.", "cell_in_the_plane_A": [[7.128, 0.0], [0.0, 7.128]], "symbols": "O Hf O O Hf O O Hf O O Hf O O Hf O O Hf O O Hf O O Hf O O Hf O O Hf O O Hf O O Hf O O Hf O O Hf O O Hf O O Hf O O Hf O O Hf O O Hf O O Hf O O Hf O O Hf O O Hf O O Hf O O Hf O O Hf O O Hf O O Hf O O Hf O O Hf O O Hf O O Hf O O Hf O O Hf O O Hf O O Hf O Ta Ta Ta Ta Ta Ta Ta Ta Ta Ta Ta Ta Ta Ta Ta Ta Ta Ta Ta Ta Ta Ta Ta Ta Ta Ta Ta Ta Ta Ta", "positions_A": "1.70 -0.15 39.15; 1.65 1.60 38.24; 7.01 2.12 37.23; 1.62 0.45 36.42; 7.01 0.54 35.42; 6.73 2.35 34.47; 1.30 0.55 33.76; 1.18 2.31 32.80; -0.67 2.38 31.80; 1.34 1.00 31.07; -0.59 0.48 30.48; -0.43 2.10 29.16; 1.81 0.56 28.46; 1.19 2.26 27.55; -0.65 2.34 26.55; 1.36 0.89 25.87; -0.60 0.54 25.26; -0.19 2.12 23.95; 1.82 0.37 23.21; 1.68 2.34 22.65; 0.10 1.85 21.39; 1.94 6.96 20.53; 7.06 7.15 20.02; 0.58 1.59 18.94; 2.40 6.90 17.85; 1.87 1.74 17.35; 0.07 1.46 16.34; 1.71 3.36 39.26; 1.79 5.12 38.35; 7.10 5.27 37.57; 1.83 3.80 36.63; 7.12 3.94 35.77; 7.10 5.71 34.83; 1.57 3.90 34.08; 1.28 5.71 33.12; -0.44 6.22 32.16; 1.14 4.12 31.49; -0.50 3.96 30.18; 0.03 5.91 29.58; 1.35 3.88 28.88; 1.28 5.74 27.86; -0.44 6.35 26.98; 1.10 4.16 26.26; -0.49 3.95 24.92; -0.51 5.91 24.32; 1.39 4.15 23.62; 1.91 5.71 22.25; 7.06 5.89 21.73; 1.65 3.89 20.98; 0.09 3.41 19.68; -0.06 5.38 19.10; 1.92 3.66 18.30; 2.61 5.05 16.92; 0.68 5.54 16.39; 5.46 0.52 39.17; 5.25 2.34 38.26; 3.52 1.72 37.52; 5.40 0.05 36.55; 3.56 0.38 35.74; 3.52 2.16 34.81; 5.12 0.37 34.05; 4.85 2.18 33.11; 3.13 2.67 32.16; 4.70 0.56 31.48; 3.07 0.39 30.18; 3.59 2.35 29.58; 4.92 0.32 28.87; 4.85 2.18 27.86; 3.12 2.79 26.97; 4.67 0.60 26.25; 3.08 0.38 24.91; 3.11 2.35 24.28; 4.94 0.57 23.60; 5.38 2.14 22.27; 3.42 2.23 21.59; 5.19 0.31 20.92; 3.68 6.94 19.49; 3.68 1.85 18.72; 5.54 0.10 18.20; 5.23 1.79 17.00; 3.40 1.29 16.00; 5.04 4.09 39.18; 5.30 5.89 38.25; 3.47 5.69 37.25; 5.18 3.76 36.50; 3.47 4.10 35.46; 3.16 5.90 34.48; 4.90 4.14 33.80; 4.74 5.88 32.79; 2.89 5.94 31.80; 4.90 4.55 31.08; 2.96 4.04 30.48; 3.14 5.66 29.16; 5.38 4.14 28.46; 4.75 5.83 27.55; 2.91 5.91 26.52; 4.91 4.44 25.87; 2.95 4.10 25.26; 3.40 5.67 23.90; 5.38 3.94 23.18; 5.26 5.90 22.61; 3.74 5.35 21.24; 5.41 3.35 20.51; 3.46 3.56 19.94; 4.06 5.08 18.60; 6.08 3.40 17.87; 6.00 5.33 17.31; 4.42 5.77 16.03; 0.29 3.55 6.00; 1.00 5.69 7.54; 0.29 3.55 9.23; 1.00 5.66 11.03; 0.30 3.51 12.72; 0.77 5.61 14.36; 1.71 0.70 6.00; 2.43 2.84 7.54; 1.71 0.69 9.24; 2.44 2.82 11.00; 1.77 0.66 12.77; 2.78 2.73 14.54; 4.56 2.13 6.00; 5.28 4.26 7.54; 4.57 2.13 9.23; 5.24 4.27 10.98; 4.63 2.16 12.65; 5.04 4.37 14.44; 5.99 6.40 6.00; 6.70 1.41 7.54; 5.99 6.41 9.24; 6.74 1.42 11.00; 5.98 6.39 12.61; 6.75 1.34 14.40; 3.14 4.98 6.00; 3.85 7.12 7.54; 3.13 4.97 9.24; 3.85 0.00 11.01; 3.04 5.00 12.76; 4.11 0.08 14.48"}, "notes_on_the_results": {"warnings": ["In the film's middle, bonds have changed by 0.28 Å rms and the spacing by +2.1%. So it is no longer quite the named crystal."]}, "run_times": ["structure search with the learned potential PET-MAD and D3 (138 atoms): 315 s on 16 vCPUs (AMD EPYC).", "r²SCAN+rVV10 relaxation of the stack in our DFT code (138 atoms): 2,293 s on 16 vCPUs (AMD EPYC).", "r²SCAN+rVV10 gating of the stack with frozen ions in our DFT code (138 atoms): 885 s on 32 vCPUs (AMD EPYC).", "r²SCAN+rVV10 gating of the stack with relaxed ions in our DFT code (138 atoms): 3,131 s on 60 vCPUs (Intel Xeon).", "r²SCAN+rVV10 dielectric response of the bulk crystal in our DFT code (6 atoms): 34 s on 16 vCPUs (AMD EPYC)."]}